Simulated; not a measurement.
{"property": "binding of a point defect to a dislocation", "host": "Si", "host_structure": "diamond-cubic", "dislocation": "90° Shockley partial", "burgers_vector": "1/6⟨112⟩, 2.22 Å long", "line": "⟨110⟩", "glide_plane": "{111}", "form": "glide set, with the single-period reconstruction, which in r²SCAN lies 0.06 eV/Å above the lowest form found", "defect": "interstitial Si", "series": ["Interstitials at the 90° Shockley partial (single period) in Si, by defect", "Interstitial Si at the dislocations of Si, by dislocation", "Interstitial Si at the 90° Shockley partial (single period) in diamond-cubic elements, by host"], "definition": "The defect's energy in the perfect crystal less that at its best place found at the core, each over the same cell without it, so that a positive value means attraction. The defect is defined by the atoms added and removed, and may take any shape. The main value has the Fermi level at the middle of each method's own gap, and on each side the charge that HSE06 makes stable there, among those found. The cores' own bands keep their filling.", "cell": "A periodic cell of 576 atoms, 15.4 Å long along the line, has two straight dislocations of opposite sign, joined by a ribbon of intrinsic stacking fault. Each lies 19 Å from the nearest other, and the cell was strained to cancel its mean stress, except along the line. One dislocation takes the defect.", "method": "Plane-wave PAW DFT in our DFT code, at 0 K, with no vibrations or spin–orbit coupling. Every run has a cutoff of 330 eV (the middle of its fade, and below the program's default for many elements) and Gaussian smearing of 0.01 eV. r²SCAN relaxed the structures, at its own lattice. The values in HSE06 and a dielectric-dependent r²SCAN hybrid (8.5% exact exchange, which is 1/ε∞ in r²SCAN) are single points on those. Each supercell's energy follows our DFT code's search for lower electronic states, magnetic ones included. The reference is a perfect supercell of 576 atoms with the same length along the line. Forces are under 0.02 eV/Å, at the k-point (¼, ¼, ¼). Charged cells have Kumagai and Oba's correction, with r²SCAN's static permittivity (a mean of 11.7), and the two cells are aligned by the potential at the atoms farthest from the cores. A charge counts only where our own test finds its carriers bound to the defect, and not spread through the cell or along a core. A carrier that only a hybrid's own relaxation would trap is missed.", "search": "At the core the learned potential PET-MAD made 96 relaxations, from unlike hollows and other places and from random leaps. At each charge of the main search another learned potential relaxed 76 starts. DFT relaxed 17 structures: the lowest of those, and at other charges its own lowest. The perfect crystal was searched likewise, with 15 in DFT.", "known_errors": "This kind of calculation missed its small check against measurements. In Si, r²SCAN binds neutral O 44% and neutral B 90% more strongly than measured, and neutral Au 53% more weakly, though measurements average over sites. A weaker check of sites, mostly against images of nitride alloys, passed with 9 of 10: in eight cases in GaN, AlN and diamond (four from one experiment) r²SCAN puts the solute on the observed side of the core, as its size alone would, and in GaN it picks the dislocation that gathers more Al, but not the one that gathers more Mg. Binding energies in other hosts, and the charge levels, are unchecked. In 15 repeats, a cell with 1.8 times the atoms changed r²SCAN's binding by 0.025 eV (3%) on average, and by up to 0.08 eV (20%) for a charged dopant in GaAs. In 5, a longer line changed it by 0.016 eV (1%) on average. In 29 random cases, two searches from different seeds, one twice as wide and neither with exchanges of atoms, gave main values within 0.05 eV in 25. For a vacancy and an interstitial in SiC they differed by 0.6 and 0.7 eV (19 and 66%). In 6 cases the energy at some charge differed by over 0.1 eV, so the other charges and the levels are less sure. On 67 bindings in 14 semiconductors, r²SCAN in VASP differed by 0.024 eV (2%) on average, and at most by 0.18 eV (43%), for Cu in InP. That leaves out five in which VASP ended in another spin state, and those in which it gave no value. In 58 tests of r²SCAN, PBEsol and RPBE on small cells, these settings gave forces within 0.5% of those at 600 eV with the default cores.", "doubts": ["Some of these results are doubtful; see the notes after them."], "charge": {"at_the_core": 0, "in_the_perfect_crystal": 2}, "binding_energy_eV": {"r²SCAN": 2.03, "HSE06": 1.99, "dielectric-dependent r²SCAN hybrid": 2.09}, "agreement": "All find attraction. They span 0.10 eV, or 5% of their mean size.", "by_charge": {"+2": {"r²SCAN at the core": "leaves holes in a band", "r²SCAN in the perfect crystal": "a central Si with 10 Si at 2.45–2.79 Å, 0.0 μB"}, "+1": {"r²SCAN at the core": "a central Si with 4 Si at 2.22–2.38 Å, 1.0 μB", "r²SCAN in the perfect crystal": "a central Si with 7 Si at 2.40–2.79 Å, 1.0 μB", "binding_eV": {"r²SCAN": 1.74, "HSE06": 1.82}}, "0": {"r²SCAN at the core": "a central Si with 5 Si at 2.24–2.75 Å, 0.0 μB", "r²SCAN in the perfect crystal": "a central Si with 6 Si at 2.37–2.38 Å, 0.0 μB", "binding_eV": {"r²SCAN": 2.15, "HSE06": 2.29}}, "−1": {"r²SCAN at the core": "2 Si at 0.78–1.47 Å from the defect's middle, 1.0 μB", "r²SCAN in the perfect crystal": "4 Si at 1.16–2.15 Å from the defect's middle, 1.0 μB", "binding_eV": {"r²SCAN": 2.4, "HSE06": 2.42}}, "−2": {"r²SCAN at the core": "4 Si at 0.72–2.59 Å from the defect's middle, 0.0 μB, but not stable while the clean core is neutral, so the core itself may hold these carriers", "r²SCAN in the perfect crystal": "4 Si at 1.20–2.14 Å from the defect's middle, 0.0 μB, and metastable, as freeing carriers to a band gains 0.20 eV"}}, "charge_levels": {"about": "Transitions between the charges that count, in eV above the perfect crystal's valence edge, so with no shallow, hydrogen-like ones. HSE06 has only the charges that r²SCAN makes stable in or near its gap, at the core or in the crystal. The core's are given only within the window in which the clean core stays neutral, as judged by the clean array's bands and by opening a bond to trap two carriers.", "r²SCAN": {"crystal's_gap": 0.77, "in_the_perfect_crystal": {"+2/+1": 0.42, "+1/0": 0.47}, "window": [0.08, 0.59], "at_the_core": {"0/−1": 0.54}, "binding_eV_with_the_Fermi_level_at_the_window's_ends": [1.42, 2.19]}, "HSE06": {"crystal's_gap": 1.15, "in_the_perfect_crystal": {"+2/+1": 0.7, "+1/0": 0.76, "0/−1": 0.96}, "window": [0.1, 0.98], "at_the_core": {"+1/0": 0.29, "0/−1": 0.83}, "binding_eV_with_the_Fermi_level_at_the_window's_ends": [1.22, 2.42]}}, "by_place": {"about": "r²SCAN's binding at each unlike place that it relaxed, with the charge 0 there and in the perfect crystal.", "columns": ["x from the core's middle (Å)", "y", "the clean site's volume (% over the crystal's)", "nearest atoms", "binding (eV)"], "rows": [[0.0, 0.8, 1.8, "a central Si with 5 Si at 2.24–2.75 Å", 2.15], [0.9, -0.6, -0.9, "a central Si with 4 Si at 2.22–2.40 Å", 2.07], [2.1, 0.6, 0.7, "4 Si at 0.94–2.21 Å from the defect's middle", 2.04], [0.9, -0.1, 0.7, "a central Si with 3 Si at 2.22–2.30 Å", 2.02]]}, "structures_in_r²SCAN": {"about": "Of the main states. Atoms are given in Å from the middle of the defect, with z along the line, and at the core y normal to {111}. The crystal's nearest neighbours are 2.36 Å apart. An interstitial's clean site is the six nearest atoms of the clean cell.", "clean_core": {"period_ang": 3.85, "in_7.70_ang_of_line": {"rings_of_3_4_5_or_7_atoms": {"5": 2, "7": 6}, "atoms_without_their_four_usual_neighbours": {}}, "shortest_and_longest_bonds_ang": {"Si–Si": [2.31, 2.45]}, "least_and_greatest_bond_angle_deg": [97, 134]}, "at_the_core": {"ang_from_the_core's_middle": 0.8, "side": "away from the extra half-plane (stretched)", "clean_site's_Voronoi_volume_percent_over_the_crystal's": 1.8, "electron's_potential_energy_at_the_clean_site_over_the_far_atoms'_eV": -0.15, "nearest_atoms": "a central Si with 5 Si at 2.24–2.75 Å", "host_atoms_that_moved_over_0.3_bonds": 1, "moment_added_to_the_cell_muB": 0.0, "atoms": ["Si 0.00 0.00 0.00", "Si -1.57 -1.48 0.62", "Si 1.57 -1.35 -0.92", "Si 2.26 -0.44 1.22", "Si -2.14 -0.47 -1.51", "Si 1.79 1.90 0.86", "Si -1.71 1.89 -1.21", "Si 0.60 2.68 -1.10", "Si -2.42 -0.43 2.49", "Si 1.13 -1.36 3.17", "Si -1.80 1.87 2.63", "Si 2.47 -0.37 -2.81", "Si 0.55 2.59 2.76", "Si -1.05 -1.38 -3.49", "Si -2.88 2.70 0.70", "Si 1.86 1.93 -2.99", "Si -1.56 -3.77 0.71", "Si 1.65 -3.67 -1.05"]}, "in_the_perfect_crystal": {"nearest_atoms": "a central Si with 10 Si at 2.45–2.79 Å", "host_atoms_that_moved_over_0.3_bonds": 1, "moment_added_to_the_cell_muB": 0.0, "charge_correction_eV": 0.25, "atoms": ["Si 0.00 0.00 0.00", "Si 2.31 0.82 0.00", "Si -0.01 -2.46 0.00", "Si -1.16 0.82 2.00", "Si -1.16 0.82 -2.00", "Si 2.26 -1.60 0.00", "Si -1.14 -1.60 1.96", "Si 1.13 1.61 1.96", "Si -1.14 -1.60 -1.96", "Si 1.13 1.61 -1.96", "Si -2.28 1.61 0.00"]}}, "notes_on_the_results": {"doubts": ["This form of the core is metastable, and its atoms have moved, so part of the binding may be its own fall towards a lower form."]}, "run_times": ["r²SCAN relaxation of the host alone in the dipole's cell, with a search for lower electronic states, in our DFT code (576 atoms): 340 s on 32 vCPUs (AMD EPYC).", "a search of a defect's sites and shapes, with the learned potential PET-MAD, 2 runs (576 atoms): 265 to 416 s each on 16 vCPUs (AMD EPYC, Intel Xeon).", "r²SCAN relaxation of the defect in the dipole's cell, with a search for lower electronic states, in our DFT code, 17 runs (577 atoms): 28 to 129 s each on one H100.", "relaxations with a learned potential, and not DFT, 10 runs (577 atoms): 7 to 24 s each on one shared H100.", "HSE06 single point of the defect in the dipole's cell, with a search for lower electronic states, in our DFT code, 4 runs (577 atoms): 46 to 49 s each on one H100.", "HSE06 single point of the host alone in the dipole's cell, with a search for lower electronic states, in our DFT code (576 atoms): 47 s on one H200.", "r²SCAN relaxation of carriers that the clean core traps, in the dipole's cell, with a search for lower electronic states, in our DFT code, 2 runs (576 atoms): 328 to 1,663 s each on 32 vCPUs (AMD EPYC).", "dielectric-dependent r²SCAN hybrid single point of the defect in the dipole's cell, with a search for lower electronic states, in our DFT code (577 atoms): 62 s on one H100.", "dielectric-dependent r²SCAN hybrid single point of the host alone in the dipole's cell, with a search for lower electronic states, in our DFT code (576 atoms): 59 s on one H200.", "r²SCAN relaxation of the host alone in the perfect supercell, with a search for lower electronic states, in our DFT code (576 atoms): 321 s on 32 vCPUs (AMD EPYC).", "r²SCAN relaxation of the defect in the perfect supercell, with a search for lower electronic states, in our DFT code, 15 runs (577 atoms): 322 to 1,169 s each on 32 vCPUs (AMD EPYC).", "HSE06 single point of the defect in the perfect supercell, with a search for lower electronic states, in our DFT code, 3 runs (577 atoms): 41 to 51 s each on one H200.", "HSE06 single point of the host alone in the perfect supercell, with a search for lower electronic states, in our DFT code (576 atoms): 47 s on one H100.", "HSE06 single point of the defect in the perfect supercell, with a search for lower electronic states, in our DFT code, 2 runs (577 atoms): 54 to 70 s each on one H100.", "dielectric-dependent r²SCAN hybrid single point of the defect in the perfect supercell, with a search for lower electronic states, in our DFT code (577 atoms): 63 s on one H100.", "dielectric-dependent r²SCAN hybrid single point of the host alone in the perfect supercell, with a search for lower electronic states, in our DFT code (576 atoms): 56 s on one H200."]}